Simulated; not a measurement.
{"formula": "Sr2Ni12Ge7", "space_group": "P-6", "property": "band gap", "method": {"name": "HSE06, without phonons or spin–orbit coupling", "program": "dft", "known_error": "In our tests HSE06 closed several narrow gaps, of up to 0.3 eV, and an optical one of 0.75 eV. A zero can also be false where the real crystal has a lower symmetry."}, "values": {"band_gap_eV": 0.0}, "structure": {"cell": {"a": 9.408, "c": 3.839}, "sites": [["Sr", "1a", 0, 0, 0], ["Sr", "1d", "1/3", "2/3", 0.5], ["Ni", "3j", 0.1201, 0.3807, 0], ["Ni", "3j", 0.3874, 0.1942, 0], ["Ni", "3k", 0.0301, 0.7463, 0.5], ["Ni", "3k", 0.5653, 0.1386, 0.5], ["Ge", "1e", "2/3", "1/3", 0], ["Ge", "3j", 0.0479, 0.5973, 0], ["Ge", "3k", 0.2711, 0.0268, 0.5]], "relaxed_in": "r²SCAN", "starting_structure": "a calculated one from the Alexandria database"}, "ground_state": {"method": "r²SCAN", "program": "dft", "energy_above_hull_meV_per_atom": 69, "band_gap_eV": 0.0, "magnetic_order": "none"}, "run_times": {"this_property": ["HSE06 single point with band energies (21 atoms, 63 k-points, bands at 8 k-points): 4.4 min on 16 vCPUs (Intel Xeon)."]}}